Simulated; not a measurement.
{"formula": "Ba3Sr3As2P4", "space_group": "P-62m", "property": "barrier to an ion's migration", "of": {"ion": "Ba", "charge": 2, "mechanism": "vacancy", "path": "the easiest"}, "method": {"name": "HSE06 in a supercell, on paths from nudged elastic bands in the learned potential PET-MAD", "program": "The DFT code, with UPET 0.3.1 and ASE 3.30 for the paths", "known_error": "In our tests on 21 barriers of charged defects in insulators, nearly all of them vacancies, HSE06 missed the measured one by 0.16 eV on average and was too low in 17, where r²SCAN missed by 0.13 eV."}, "notes": ["The barrier is the least energy, above the lowest form of one isolated vacancy, at which the hops that were found join into an endless path. The energy to make the vacancy, its binding to other defects, and zero-point motion are left out.", "The potential's own figures and the size corrections come from structures that the learned potential PET-MAD relaxed and DFT didn't. The potential was trained on r²SCAN, and has no notion of charge.", "Each energy has its own size correction, for the strain between the defect and its periodic copies, which the potential finds in a cell of 216 atoms. By a sum over point charges, the charge's interaction with its copies makes the barrier too high by about 0.5 eV divided by the static permittivity, which wasn't calculated.", "HSE06 samples the supercell's whole zone with a mesh of 8 k-points.", "The search follows a limited number of forms and hops, and can miss a lower path.", "Fixed settings of the search for hops, unless a run says otherwise: BFGS relaxes the defect's forms to 0.015 eV/Å or for 150 steps, whichever comes first. Each hop is first relaxed halfway along, in up to 5 of the roomiest ways past the atoms in between. Only hops that may bear on a barrier, and a few more, get a band, by one of those ways. Another way gets one only if its middle lies below that band's top, so a lower way can be missed. A band starts with 5 to 9 images between its ends, and has springs of 1 eV/Å² and the improved tangent. FIRE moves it to 0.3 eV/Å or for 25 steps, and then, with its top image climbing and looser limits for the others, to 0.04 eV/Å or for 80 steps. A band that passes a resting place is split there. A top image that hasn't settled is then moved on its own, by BFGS. A hop is given up if its ends relax to other places, if over 0.12 eV/Å is left on its top image, or if an atom jumps over 2.2 Å between images. In a larger cell BFGS relaxes each form and saddle to 0.01 eV/Å or for 110 steps, with a saddle kept from moving along its unstable mode, or along its band if none is found. It counts as lost there if its fastest atom's distance to one of its 4 nearest neighbours changes by over 0.3 Å. Any band still running 120 minutes into the search is stopped, and so is any relaxation at 180 minutes.", "Fixed settings of the denser bands in PET-MAD: up to 12 hops that still have no saddle, and may decide the easiest path or the barrier that was asked for, get such bands from two starts, and keep the lower. Those have 7 to 35 images between their ends, whatever number the run has set, and springs of 5 eV/Å². FIRE moves them whole for up to 250 steps, and only then do their top images climb, by BFGS. They are given up 220 minutes into the search, and in this potential the search's other two limits on time are 180 minutes longer than usual.", "Fixed settings of DFT's correction of a hop: it takes up to 10 quasi-Newton steps, which start from the potential's force constants and move no atom over 0.2 Å. They end once the next is predicted to change the energy by under 0.02 eV, or 0.06 after the last that is allowed, and that change is added. A saddle whose first forces reach 0.15 eV/Å (rms) is also tested by a step off it, if any step is left. HSE06 takes its own such steps after the semilocal functional's, from that one's geometry and force constants wherever it has settled the cell."], "caution": "The crystal's structure or ground state is in some doubt; see the notes after the results.", "structure": {"cell": {"a": 8.29, "c": 6.335}, "sites": [["Ba", "3f", 0.368, 0, 0], ["Sr", "3g", 0.6878, 0, 0.5], ["As", "2e", 0, 0, 0.1983], ["P", "4h", "1/3", "2/3", 0.3199]], "relaxed_in": "r²SCAN+rVV10", "starting_structure": "a calculated one from the Open Quantum Materials Database"}, "values": {"barrier_eV": 1.13, "path_crosses_the_crystal": "in the ab plane", "hops_calculated_in_DFT": [{"between": "two Ba sites", "length_Å": 4.56, "direction": "in the ab plane", "saddle_above_the_lowest_form_eV": 1.13}], "neighbours_of_the_moving_ion": {"at_the_limiting_saddle": "2 P at 2.96 Å and 2 As at 3.29 Å", "nearest_other_atom_there": "Sr at 3.51 Å", "nearest_P_there_had_they_not_moved": "2.73 Å", "nearest_P_when_it_is_on_its_lattice_site": "4 at 3.32 Å"}, "size_correction_in_the_barrier_eV": -0.07, "by_the_learned_potential_alone": {"barrier_eV": 1.19, "energies_along_the_limiting_hop_without_size_correction_eV": [0.0, 0.22, 0.72, 1.11, 1.25, 1.18, 1.0, 0.86, 0.64, 0.25, 0.02], "limiting_hop_bows_by_Å": 0.7}}, "ground_state": {"method": "r²SCAN+rVV10", "program": "dft", "energy_above_hull_meV_per_atom": 11, "magnetic_order": "none"}, "notes_on_the_results": {"notes": ["The supercell has 72 atoms and repeats every 12.7 Å, with the crystal's lattice held. The vacancy is made by removing Ba²⁺, against a uniform background charge, so no polaron goes with it. The lattice is r²SCAN+rVV10's, and HSE06's own could give another barrier. Nothing is added to HSE06 for the dispersion forces that the ground state's method has. The potential has no notion of charge, so its own energies may be those of another charge.", "For comparison, r²SCAN+rVV10 by the DFT code puts the limiting saddle 1.14 eV above the same form of the vacancy, with the same correction for the cell's size, where HSE06 has 1.13.", "On the vacancy and the saddle as r²SCAN+rVV10 had relaxed them, HSE06 found forces of 0.05 and 0.05 eV/Å (rms), for which the change from relaxing, under 0.02 eV, was only estimated.", "Of 6 candidate hops, the potential has a finished band for 4. The search dropped 1 of the 6 beforehand, for lying over about 5 eV halfway or for sliding to another resting place. With no correction for the cell's size, it has the limiting hop's top at 1.25 eV. The lowest hops that this calculation left to the potential are one of 5.28 Å along ⟨1 −1 0⟩, with its top at 2.44 eV; one of 6.34 Å along c, at 3.12 eV; one of 8.25 Å, at 4.38 eV. Those with no finished band include one of 8.29 Å along a, whose roughly relaxed middle lies at 4.47 eV.", "HSE06's barrier was sought only for the easiest path. In the semilocal functional, the easiest path takes 1.14 eV, and joining hops into one network in all three directions takes 3.14 eV, by a calculation that rests partly on structures which only the potential relaxed. The 3.14 eV is by Ba's own sites alone, and a path by way of Sr's is probably lower.", "In the supercell the potential has 1.25 eV for the saddle that limits its own easiest path, and on the same structures, with no atom moved, a second potential, PET-OMat, has 1.16 eV.", "The remaining notes are on the crystal's structure and ground state.", "At its size, the gap in r²SCAN+rVV10 is typically 20 to 40% too narrow, by our tests, and can be under half the real one."]}, "run_times": {"this_property": ["HSE06 single point (12 atoms, 36 k-points): 14 s on 16 vCPUs (AMD EPYC).", "HSE06 single point, 2 runs (71 atoms, 2×2×2 k-mesh, charged cell): 73 s to 4.7 min each on 32 vCPUs.", "r²SCAN+rVV10 single point (12 atoms, 36 k-points): 16 s on 4 vCPUs (Intel Xeon).", "r²SCAN+rVV10 single point, 5 runs (71 atoms, 2×2×2 k-mesh, charged cell): 17 to 36 s each on 16 vCPUs, summing to 2.3 min.", "The learned potential PET-MAD, relaxations and nudged elastic bands for a vacancy's hops, then single points of the smaller cell in PET-OMat (71 atoms, at least 4 paths, minima and saddles relaxed again with 215 atoms): 5.5 min on 16 vCPUs (AMD EPYC).", "The learned potential PET-MAD, finite-difference Hessian to precondition DFT's steps, 2 runs (71 atoms): 53 to 60 s each on 4 vCPUs (AMD EPYC).", "Together these used 5.4 vCPU-hours."]}}